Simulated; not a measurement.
{"series": "CC(C)O*, on the clean faces of conductors", "what_changes": "the face", "about": "These values are gathered from the members' own records, and the series may have further members that aren't given here. A pair of members is compared in the methods that have both. The methods disagree on it if two put it in opposite orders, each by more than any stated margin, and it's otherwise too close to tell if one is within that margin. Signs are counted likewise. A percentage is null where the mean size is within the margin. Agreement between methods doesn't show that they're right.", "quantities": [{"quantity": "the energy of 3 CH4(g) + H2O(g) → CC(C)O* + 7 H2(g), in eV", "methods_and_checks": ["Plane-wave PAW DFT. rev-vdW-DF2 made the structures and vibrations, from starts that learned potentials proposed, and r²SCAN+rVV10, optB88-vdW and RPBE are single points on those structures. optB88-vdW is close kin to rev-vdW-DF2, so their agreement shows little, and RPBE has no dispersion, so it binds large fragments too weakly. A star marks what is adsorbed. Each fragment is alone in its cell on a clean face, where a film that grows is crowded and rough. Energies are electronic, with no zero-point energy unless they say so. Against 9 binding energies of H, O and small molecules on Ru, Rh and Ir, derived from measurements, the mean absolute error was 0.33 eV (29% of the mean size) in rev-vdW-DF2, 0.49 (43%) in r²SCAN+rVV10, 0.33 (29%) in optB88-vdW and 0.29 (25%) in RPBE. In rev-vdW-DF2, all of them were too strong. RPBE's error is mostly that of NH₃ and two alkanes, which it binds too weakly or not at all. In rev-vdW-DF2, 7 differences between them of over 0.2 eV (0.61 on average) were 25% off, and 100% had the right sign. So rev-vdW-DF2 missed our pass mark (0.2 eV and 25%, with differences under 50% off and 85% right in sign). Trends between faces are barely tested. No measured case had a halogen, a precursor or a large ligand, or was on Mo or a compound. No measured case had B, Si, P, a bare cluster or a C–C scission, and the error in an energy of formation grows with each atom."], "members": [{"member": "Ir(100)", "rev-vdW-DF2": 4.51, "r²SCAN+rVV10": 4.93, "optB88-vdW": 4.5, "RPBE": 5.46}, {"member": "Mo(110)", "note": "In DFT 2 of its 4 starts didn't stay whole, and the lowest of those became CCC* + O*, so this minimum may be a high and short-lived one, whose energy is no guide to how strongly the face binds it.", "rev-vdW-DF2": 3.51, "r²SCAN+rVV10": 3.9, "optB88-vdW": 3.54, "RPBE": 4.8}, {"member": "Mo(111)", "rev-vdW-DF2": 3.17, "r²SCAN+rVV10": 3.51, "optB88-vdW": 3.26, "RPBE": 4.58}, {"member": "Mo(321)", "rev-vdW-DF2": 2.72, "r²SCAN+rVV10": 3.12, "optB88-vdW": 2.85, "RPBE": 4.14}, {"member": "Ru(10-15)", "rev-vdW-DF2": 3.73, "r²SCAN+rVV10": 4.08, "optB88-vdW": 3.89, "RPBE": 5.16}], "agreement": {"margin": 0.05, "all methods but RPBE": {"on_each_member's_sign": {"agree": 5, "disagree": 0}, "on_each_pair's_order": {"agree": 10, "disagree": 0}}, "all methods": {"on_each_member's_sign": {"agree": 5, "disagree": 0}, "on_each_pair's_order": {"agree": 10, "disagree": 0}}, "r²SCAN+rVV10 against rev-vdW-DF2": {"on_each_member's_sign": {"agree": 5, "disagree": 0}, "on_each_pair's_order": {"agree": 10, "disagree": 0}, "mean_difference": 0.38, "mean_absolute_difference_as_percent_of_the_mean_size": 10.8, "mean_absolute_difference_in_changes_between_members_as_percent_of_their_mean_size": 5.1}, "optB88-vdW against rev-vdW-DF2": {"on_each_member's_sign": {"agree": 5, "disagree": 0}, "on_each_pair's_order": {"agree": 10, "disagree": 0}, "mean_difference": 0.08, "mean_absolute_difference_as_percent_of_the_mean_size": 2.4, "mean_absolute_difference_in_changes_between_members_as_percent_of_their_mean_size": 10.6}, "RPBE against rev-vdW-DF2": {"on_each_member's_sign": {"agree": 5, "disagree": 0}, "on_each_pair's_order": {"agree": 10, "disagree": 0}, "mean_difference": 1.3, "mean_absolute_difference_as_percent_of_the_mean_size": 36.8, "mean_absolute_difference_in_changes_between_members_as_percent_of_their_mean_size": 26.3}}}]}